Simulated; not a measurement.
{"formula": "Ca2Ni2Sn", "space_group": "Immm", "property": "optical response and colour of a metal", "method": {"name": "r²SCAN", "program": "dft", "known_error": "In our tests on 21 metals, its reflectance near 633 nm missed the measured one by 4 percentage points in the median, but by 19 to 28 in copper, TiN and AuAl₂, and in an earlier test by 38 in VN."}, "notes": ["The spectrum is that of independent particles, without local fields or spin–orbit coupling. The free electrons' damping isn't calculated, but taken as 0.1 eV. The transitions between bands are smeared by 0.1 eV, and their lifetimes, which would smooth peaks and dips, are left out.", "A reflectance is a flat surface's at normal incidence, and the colour is that of its mirror reflection in daylight. They and ε are means over polarisations. The film is free-standing and has that mean ε, and the sunlight is AM1.5G. The sphere is far smaller than the wavelength, and a value for a range is a mean over photon energy. The dip is the lowest clear local minimum from 390 to 750 nm, and its place is only rough.", "The lowest plasmon is taken as the first energy at which ε₁ rises through zero with an ε₂ under 2, or under 5 if that zero is sharp. The strongest peak of energy loss can lie far higher."], "caution": "The crystal's structure or ground state is in some doubt; see the notes after the results.", "structure": {"cell": {"a": 4.232, "b": 5.463, "c": 8.931}, "sites": [["Ca", "4i", 0, 0, 0.3001], ["Ni", "4g", 0, 0.2768, 0], ["Sn", "2b", 0, 0.5, 0.5]], "relaxed_in": "r²SCAN", "starting_structure": "a calculated one from the Alexandria database"}, "values": {"unscreened_plasma_energy_of_free_electrons_eV": 3.91, "least_unscreened_plasma_energy_over_polarisations_eV": 1.96, "polarisation_of_plasmon_and_onset": "along a", "lowest_plasmon_eV": 5.98, "interband_onset_eV": null, "reflectance_percent": {"450 nm": 46, "550 nm": 51, "633 nm": 55, "650 nm": 56}, "permittivity_at_633_nm": {"ε1": -4.3, "ε2": 13}, "dip_in_reflectance": {"wavelength_nm": 460, "reflectance_percent": 46}, "interband_ε2": {"0.5 eV": 38, "0.75 eV": 32, "1 eV": 30, "1.25 eV": 20, "1.5 eV": 17, "2 eV": 12, "3 eV": 11, "5 eV": 5.0}, "plasmonic_quality_−ε1/ε2_at_633_nm": 0.34, "colour_CIELAB": {"L*": 77, "a*": 2, "b*": 4, "C*": 5}, "sunlight_absorbed_by_an_opaque_piece_percent": 42, "daylight_through_a_10_nm_film_percent": 37, "width_of_hyperbolic_range_eV": 0.0, "absorption_of_a_small_sphere_in_water_um2_per_um3": {"400 to 700 nm": 21, "700 to 1350 nm": 6.6}, "mean_interband_ε2_from_800_to_2500_nm": 27}, "ground_state": {"method": "r²SCAN", "program": "dft", "energy_above_hull_meV_per_atom": 103, "magnetic_order": "none"}, "notes_on_the_results": {"notes": ["The free electrons' plasma energy is 3.91 eV (5.9 along a, 2.8 along b and 2.0 along c). The plasmon is given for light polarised along a, where the crystal conducts best. That polarisation's ε₁ first rises through zero at 2.64 eV, but with an ε₂ of 8.0 that is too damped to count as a plasmon. The lowest zero that is sharp, or has little loss, is the plasmon at 5.98 eV. By axis, the lowest plasmons are: 5.98 eV (a zero at 2.64 eV is too damped) along a, none under 8 eV (a zero at 1.21 eV is too damped) along b and none under 8 eV (a zero at 0.21 eV is too damped) along c.", "Up to 8 eV, the mean ε₂ of the transitions between bands has local peaks of 5.5 at 4.4 eV and 4.6 at 6.7 eV. For light polarised along a, the ε₂ of the transitions between bands is already over 1 at 0.3 eV, the lowest energy that is looked at, so no onset is given. A clear window, in which it stays under 1 just above the plasmon, is looked for only where the plasmon lies under 5 eV.", "At 633 nm, by axis, ε is −8.8 + 8.4i along a, −8.5 + 21i along b and 4.4 + 8.5i along c. Depending on the polarisation, it reflects 67% along a, 63% along b and 33% along c, a contrast of 34 points.", "Between 0.5 and 5 eV, a small sphere of it in water absorbs with its most prominent peak at 3.79 eV, where its cross-section for each volume is 80 μm² per μm³ and ε is −2.2 + 4.0i for the polarisation that absorbs most. The sphere's plasmon needs ε₁ near −3.5 and a small ε₂.", "From 1.21 eV to 3.14 eV, ε₁ is negative for one polarisation and positive for another, and that is the widest of several such stretches. But to count as hyperbolic it has to be larger in size than ε₂ in both, and no such range is 0.05 eV wide. Within that stretch it comes nearest at 2.24 eV, where ε is −4.5 + 6.9i along a, −7.9 + 15i along b and 6.5 + 10i along c.", "The remaining notes are on the crystal's structure and ground state.", "Another structure of this formula, one from Alexandria in space group C2/c, lies 9 meV per atom below the crystal."]}, "run_times": {"this_property": ["r²SCAN single point with independent-particle optics (5 atoms, 600 k-points, 87 bands, k·p interpolation between the k-points): 2.0 min on 4 vCPUs (Intel Xeon)."]}}